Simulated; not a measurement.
{"material": "amorphous Al₇₆Ta₂₄ oxide", "family": "amorphous high-κ oxides", "design": {"base": "Al", "second": "Ta", "second_percent": 24, "third": null, "third_percent": 0, "fourth": null, "fourth_percent": 0, "nitrogen": 0}, "nominal_atomic_percent": {"Al": 27.74, "O": 63.5, "Ta": 8.76}, "method": "One cell of this glass, which learned potentials quenched from the melt and DFT then relaxed. One cell's values scatter about the glass's. Springs kept the hot anions from pairing. So fast a quench leaves more disorder than a real glass has, and the composition may really crystallise or unmix. VASP then calculated the cells in r²SCAN+rVV10 at one k-point, without spin. A cell counts as relaxed if no force is over 0.15 eV/Å. A learned potential proposes how the ions follow a strain or a field, and directions in which it slides are pinned. That can leave one cell's modulus a fifth too high. The moduli are Voigt's averages, an upper bound. Neighbours are counted within 1.32 times the cation's usual distance to its three nearest anions, and their means are over the cations. The mean bond length averages each kind of bond's median. The formation energy is from the elements' crystals and molecules, whose runs had their own cutoff and k-meshes, with no correction. The electrons' responses are plain r²SCAN's. The spectrum is of independent electrons on a finer mesh, with the empty bands raised by HSE06's shift. Tauc's line is fitted where α is 30,000 to 200,000 per cm, and no gap is given where it ends well below the cells' lowest transitions. The index is at 633 nm, from ε∞ in a finite field, with that spectrum's dispersion.", "check_against_measurements": {"summary": "Against measurements on dense films and bulk glasses of oxides and oxynitrides, this method's mean error, and its root-mean-square error in a change, were: density 1% low and 5% (45 cases); Young's modulus 18% low and 21% (29 cases); index 1% high and 3% (34 cases); dielectric constant κ 3% low and 37% (76 cases); Tauc gap 13% low and 23% (31 cases, and 1 with no value). Over amorphous materials of all sorts, they were 1% high and 2% for 50 bond lengths, and 1% high and 13% for 53 coordination numbers. No formation energy or thermal conductivity was compared.", "properties": {"density": {"bar": "met", "least_change_taken_as_resolved": "12%"}, "Young's modulus": {"bar": "missed, with an error in a change of 21% (23% among films), against a bar of 11% and 64% for predicting no change", "least_change_taken_as_resolved": "26%"}, "refractive index": {"bar": "missed, with an error in a change of 4.1% among films, against a bar of 3.5% and 19% for predicting no change", "least_change_taken_as_resolved": "7%"}, "dielectric constant κ": {"bar": "missed, with an error in a change of 37% (45% among films), against a bar of 15% and 90% for predicting no change", "least_change_taken_as_resolved": "57%"}, "Tauc gap": {"bar": "missed, with an error in a change of 23%, against a bar of 9% and 39% for predicting no change", "least_change_taken_as_resolved": "26%"}, "mean bond length": {"bar": "missed, with an error in a change of 2.7% among films, against a bar of 2% and 22% for predicting no change", "least_change_taken_as_resolved": "4%"}, "mean coordination number": {"bar": "missed, with an error in a change of 13% (15% among films), against a bar of 10% and 69% for predicting no change", "least_change_taken_as_resolved": "17%"}}}, "atoms_in_the_cell": {"Al": 28, "O": 62, "Ta": 8}, "density_g_per_cm3": 4.714, "youngs_modulus_gpa": 135.036, "mean_coordination": 4.806, "mean_bond_length_angstrom": 1.848, "formation_energy_ev_per_atom": -3.139, "static_dielectric_constant": 10.409, "refractive_index": 1.8, "tauc_gap_ev": 5.275, "bulk_modulus_gpa": 92.733, "shear_modulus_gpa": 53.701, "electronic_dielectric_constant": 3.164, "hse06_gap_between_levels_at_gamma_ev": 5.102, "failures": [], "structure_from_the_learned_potential": {"cubic_cell_side_angstrom": 10.413, "positions_angstrom": {"Al": [[8.595, 5.658, 9.811], [8.274, 8.233, 8.846], [0.176, 6.344, 7.615], [1.098, 0.196, 1.192], [9.886, 0.009, 4.75], [10.048, 5.224, 2.354], [6.605, 2.65, 5.809], [7.584, 0.569, 8.332], [6.312, 1.497, 0.784], [6.093, 9.203, 1.494], [10.162, 3.098, 0.704], [1.52, 8.041, 1.39], [7.75, 7.926, 4.724], [4.757, 7.024, 1.003], [8.994, 8.069, 1.696], [7.765, 5.601, 7.068], [3.463, 0.549, 1.971], [6.916, 0.043, 5.268], [4.882, 3.159, 2.779], [5.116, 5.523, 5.88], [0.21, 9.379, 8.644], [6.799, 5.619, 3.063], [3.429, 1.735, 4.87], [2.756, 5.053, 1.567], [8.952, 0.485, 1.806], [4.226, 2.446, 7.613], [1.562, 3.061, 2.948], [4.914, 7.865, 4.135]], "O": [[3.453, 4.406, 0.048], [5.197, 0.27, 1.444], [6.127, 8.916, 4.841], [4.867, 6.183, 9.655], [1.749, 9.007, 7.498], [7.75, 1.904, 1.73], [7.301, 4.49, 9.879], [1.049, 6.433, 6.087], [1.007, 0.675, 8.509], [9.876, 7.867, 8.057], [6.81, 1.02, 6.742], [3.875, 8.691, 9.013], [2.983, 0.109, 5.354], [8.432, 4.863, 3.106], [1.375, 4.031, 1.084], [9.227, 5.297, 8.097], [5.199, 3.412, 8.627], [0.13, 6.96, 1.936], [9.3, 1.048, 3.494], [6.63, 1.085, 9.625], [1.849, 1.436, 2.33], [3.362, 4.033, 2.8], [0.519, 3.826, 6.603], [1.098, 4.997, 3.569], [1.211, 9.089, 10.171], [8.786, 1.981, 8.018], [2.912, 6.783, 1.308], [1.434, 5.811, 8.775], [5.666, 6.269, 4.35], [0.076, 0.983, 6.053], [2.428, 9.453, 2.0], [10.187, 9.473, 1.855], [6.322, 3.815, 3.539], [7.773, 9.565, 1.641], [9.486, 4.776, 0.654], [10.108, 3.231, 2.608], [4.209, 1.599, 3.311], [5.016, 8.15, 2.432], [8.444, 9.523, 5.177], [6.768, 9.105, 8.14], [6.452, 4.476, 6.468], [10.139, 1.306, 0.717], [3.465, 4.946, 5.758], [2.03, 2.809, 4.693], [2.842, 0.754, 0.183], [8.95, 9.912, 8.947], [0.342, 3.134, 9.376], [8.357, 3.108, 5.336], [7.848, 7.343, 3.016], [7.271, 6.691, 8.464], [5.678, 5.602, 1.601], [3.935, 0.78, 7.954], [6.785, 1.495, 4.297], [5.342, 2.946, 1.074], [8.162, 6.674, 5.799], [5.875, 8.151, 0.136], [4.69, 2.469, 5.914], [2.63, 3.135, 7.974], [0.62, 9.101, 4.596], [5.03, 6.929, 6.942], [3.32, 7.783, 4.798], [8.651, 7.38, 0.034]], "Ta": [[1.932, 4.156, 9.354], [0.073, 2.132, 7.513], [8.239, 2.848, 3.516], [2.117, 8.927, 5.621], [2.795, 10.222, 8.978], [5.476, 7.748, 8.548], [5.52, 4.399, 10.143], [1.667, 4.754, 5.393]]}}, "structure_relaxed_by_dft": {"cubic_cell_side_angstrom": 10.402, "positions_angstrom": {"Al": [[8.579, 5.649, 9.799], [8.27, 8.222, 8.842], [0.194, 6.323, 7.594], [1.112, 0.203, 1.17], [9.883, 0.015, 4.751], [10.019, 5.231, 2.351], [6.598, 2.643, 5.82], [7.595, 0.577, 8.326], [6.309, 1.502, 0.779], [6.089, 9.193, 1.492], [10.144, 3.097, 0.698], [1.504, 8.049, 1.392], [7.756, 7.921, 4.728], [4.744, 7.018, 0.991], [8.98, 8.063, 1.696], [7.765, 5.588, 7.068], [3.462, 0.544, 1.967], [6.901, 0.04, 5.277], [4.867, 3.143, 2.793], [5.121, 5.51, 5.879], [0.216, 9.369, 8.632], [6.785, 5.612, 3.062], [3.403, 1.691, 4.872], [2.71, 5.065, 1.609], [8.954, 0.483, 1.804], [4.191, 2.439, 7.598], [1.554, 3.043, 2.944], [4.91, 7.852, 4.129]], "O": [[3.446, 4.439, 0.093], [5.193, 0.271, 1.427], [6.121, 8.899, 4.847], [4.874, 6.181, 9.643], [1.743, 9.011, 7.491], [7.744, 1.905, 1.731], [7.29, 4.468, 9.86], [1.091, 6.488, 6.068], [1.004, 0.685, 8.488], [9.878, 7.845, 8.06], [6.815, 1.028, 6.746], [3.855, 8.666, 9.014], [2.948, 0.065, 5.35], [8.415, 4.862, 3.104], [1.378, 3.985, 1.075], [9.226, 5.285, 8.09], [5.118, 3.436, 8.62], [0.123, 6.956, 1.928], [9.297, 1.044, 3.487], [6.638, 1.139, 9.6], [1.846, 1.422, 2.341], [3.353, 4.022, 2.811], [0.519, 3.892, 6.57], [1.112, 5.027, 3.519], [1.212, 9.091, 10.161], [8.81, 1.972, 7.996], [2.896, 6.788, 1.31], [1.462, 5.786, 8.745], [5.663, 6.256, 4.348], [0.11, 1.017, 6.018], [2.44, 9.439, 1.994], [10.19, 9.458, 1.844], [6.308, 3.811, 3.54], [7.77, 9.558, 1.638], [9.471, 4.778, 0.66], [10.097, 3.239, 2.617], [4.196, 1.58, 3.313], [5.023, 8.135, 2.427], [8.439, 9.523, 5.188], [6.775, 9.104, 8.132], [6.452, 4.46, 6.475], [10.134, 1.311, 0.717], [3.475, 4.926, 5.779], [2.028, 2.817, 4.694], [2.819, 0.771, 0.182], [8.948, 9.903, 8.941], [0.326, 3.159, 9.364], [8.349, 3.109, 5.34], [7.849, 7.343, 3.021], [7.269, 6.679, 8.462], [5.675, 5.6, 1.599], [3.964, 0.766, 7.949], [6.779, 1.494, 4.301], [5.328, 2.937, 1.089], [8.159, 6.662, 5.799], [5.874, 8.151, 0.128], [4.673, 2.448, 5.902], [2.561, 3.058, 7.951], [0.597, 9.073, 4.572], [5.026, 6.915, 6.93], [3.307, 7.735, 4.755], [8.633, 7.368, 0.042]], "Ta": [[1.949, 4.136, 9.361], [0.109, 2.16, 7.49], [8.228, 2.846, 3.516], [2.083, 8.846, 5.606], [2.792, 10.212, 8.958], [5.471, 7.747, 8.538], [5.504, 4.395, 10.147], [1.686, 4.777, 5.355]]}}, "run_times": ["melt and quench on the learned potential PET-MAD-S 1.6 (with VASP's single points, to correct its pressure), 6 runs (98 to 99 atoms): 3,350 to 7,454 s each on 4 vCPUs (AMD EPYC, Intel Xeon).", "r²SCAN+rVV10 relaxation in VASP, 6 runs (98 to 99 atoms): 187 to 640 s each on 16 vCPUs (AMD EPYC, Intel Xeon).", "r²SCAN response to a field in VASP, 4 runs (98 to 99 atoms): 814 to 1,729 s each on 16 vCPUs (AMD EPYC, Intel Xeon).", "r²SCAN+rVV10 force constants in VASP, 4 runs (98 to 99 atoms): 382 to 727 s each on 16 vCPUs (AMD EPYC, Intel Xeon).", "r²SCAN+rVV10 elastic constants in VASP, 6 runs (98 to 99 atoms): 546 to 1,027 s each on 16 vCPUs (AMD EPYC, Intel Xeon).", "HSE06 levels in VASP, 4 runs (98 to 99 atoms): 101 to 215 s each on 16 vCPUs (Intel Xeon).", "r²SCAN optical spectrum in VASP, 4 runs (98 to 99 atoms): 309 to 785 s each on 16 vCPUs (AMD EPYC, Intel Xeon)."]}